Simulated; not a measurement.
{"formula": "SrCa3Se4", "space_group": "P4/mmm", "property": "effective masses", "method": {"name": "r²SCAN+rVV10 without spin–orbit coupling or phonons, as the bare bands' conductivity masses, averaged over each edge's carriers at 300 K", "program": "The DFT code and BoltzTraP2 26.3.1", "known_error": "In our tests against HSE06 with spin–orbit coupling, r²SCAN's mean masses were 8% off for the electrons of 12 semiconductors and 13% off for the holes of nine, which were mostly too light."}, "notes": ["A carrier's mass is the harmonic mean over directions.", "The distance to the next band is the least at one k-point, among the states within 0.1 eV of the edge.", "Spin–orbit coupling splits a degenerate valence top, and can make the holes' density-of-states mass lighter.", "The remaining notes are on the crystal's structure and ground state.", "The gap in r²SCAN+rVV10 is typically 20 to 30% too narrow, by our tests."], "caution": "The crystal's structure or ground state is in some doubt; see the notes after the results.", "structure": {"cell": {"a": 4.247, "c": 11.979}, "sites": [["Sr", "1a", 0, 0, 0], ["Ca", "1b", 0, 0, 0.5], ["Ca", "2h", 0.5, 0.5, 0.2536], ["Se", "1c", 0.5, 0.5, 0], ["Se", "1d", 0.5, 0.5, 0.5], ["Se", "2g", 0, 0, 0.256]], "relaxed_in": "r²SCAN+rVV10", "starting_structure": "a calculated one from the Open Quantum Materials Database"}, "values": {"electron_mass_mₑ": 0.4, "electron_masses_by_direction_mₑ": {"in the ab plane": 0.39, "along c": 0.41}, "electron_density_of_states_mass_mₑ": 0.93, "effective_density_of_conduction_states_at_300_K_per_cm3": 2.3e+19, "conduction_bottom_at": "Γ", "distance_to_the_next_conduction_band_eV": 0.0, "hole_mass_mₑ": 0.77, "hole_masses_by_direction_mₑ": {"in the ab plane": 0.74, "along c": 0.83}, "hole_density_of_states_mass_mₑ": 1.4, "effective_density_of_valence_states_at_300_K_per_cm3": 4.2e+19, "valence_top_at": "Γ", "distance_to_the_next_valence_band_eV": 0.0}, "ground_state": {"method": "r²SCAN+rVV10", "program": "dft", "energy_above_hull_meV_per_atom": 18, "magnetic_order": "none"}, "notes_on_the_results": {"notes": ["Two bands meet at the valence top, to within 5 meV.", "The remaining notes are on the crystal's structure and ground state.", "Another structure of this formula, one from Alexandria in space group Cmmm, lies 6 meV per atom below the crystal."]}, "run_times": {"this_property": ["r²SCAN+rVV10 single point with band energies (8 atoms, 50 k-points, bands at 40 k-points): 13 s on 4 vCPUs (AMD EPYC).", "r²SCAN+rVV10 single point with band energies, 5 runs (8 atoms, 50 k-points): from 9 s (bands at 124 k-points) to 21 s (bands at 320 k-points) on 16 vCPUs (AMD EPYC), summing to 62 s.", "BoltzTraP2, band interpolation and Boltzmann transport (8 atoms, 7 bands, 586 irreducible k-points): 16 s on 4 vCPUs (AMD EPYC).", "Together these used 18 vCPU-minutes."]}}